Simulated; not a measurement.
{"formula": "LaPd2Sb", "space_group": "R-3m", "property": "band gap", "method": {"name": "HSE06, without phonons or spin–orbit coupling, but for the values that name the coupling", "program": "dft", "known_error": "In our tests HSE06 closed several narrow gaps, of up to 0.3 eV, and an optical one of 0.75 eV. A zero can also be false where the real crystal has a lower symmetry."}, "values": {"band_gap_eV": 0.0, "band_gap_with_spin_orbit_eV": 0.0}, "structure": {"cell": {"a": 4.649, "c": 14.368}, "sites": [["La", "3a", 0, 0, 0], ["Pd", "6c", 0, 0, 0.2096], ["Sb", "3b", 0, 0, 0.5]], "relaxed_in": "r²SCAN", "starting_structure": "a calculated one from the Alexandria database"}, "ground_state": {"method": "r²SCAN", "program": "dft", "energy_above_hull_meV_per_atom": 106, "band_gap_eV": 0.0, "band_gap_with_spin_orbit_eV": 0.0, "magnetic_order": "none"}, "notes_on_the_results": {"notes": ["When HSE06 is made self-consistent with spin–orbit coupling, there is still no gap."]}, "run_times": {"this_property": ["HSE06 single point with band energies (4 atoms, 196 k-points, bands at 6 k-points): 18 s on 16 vCPUs (AMD EPYC).", "r²SCAN+SOC single point with band energies (4 atoms, 320 k-points, with a search for the band edges over many further k-points): 13 s on 16 vCPUs (AMD EPYC).", "HSE06+SOC single point with band energies (4 atoms, 196 k-points, bands at 3 k-points): 2.0 min on 16 vCPUs (AMD EPYC).", "Together these used 41 vCPU-minutes."]}}